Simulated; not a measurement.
{"formula": "Sn5W8O22", "space_group": "P6_3/m", "property": "doping limits", "method": {"name": "r²SCAN supercells of the charged native defects, at one k-point, corrected for their size, and set against HSE06's band edges", "program": "VASP 6.6.1, with our DFT code for the band edges and the permittivity, and pydefect 0.10.1 for the correction", "known_error": "Where two crystals' limits differed by 0.75 eV or more, the one with the lower value had reached the higher measured carrier density in 26 of 26 p-type pairs, mostly against three oxides, and 36 of 47 n-type ones, and in wide gaps the limits can be too hopeful by 0.7 eV or more."}, "notes": ["A limit is the Fermi level at which the first of these native defects costs nothing, and says nothing of whether a dopant dissolves or is shallow.", "The remaining notes are on the crystal's structure and ground state.", "The gap in r²SCAN is typically 20 to 30% too narrow, by our tests."], "values": {"host_band_gap_eV": 2.36, "p_type_limit_above_valence_band_eV": 0.62, "n_type_limit_below_conduction_band_eV": 0.19, "growth_for_these_limits": "the only one that competing phases leave", "are_only_lower_bounds": true}, "structure": {"cell": {"a": 7.735, "c": 18.634}, "sites": [["Sn", "4f", "1/3", "2/3", 0.0681], ["Sn", "6h", 0.1153, 0.3109, 0.25], ["W", "4f", "1/3", "2/3", 0.6702], ["W", "12i", 0.0561, 0.2225, 0.5599], ["O", "2a", 0, 0, 0.25], ["O", "6h", 0.4656, 0.1657, 0.25], ["O", "12i", 0.0563, 0.2334, 0.1224], ["O", "12i", 0.1219, 0.465, 0.6246], ["O", "12i", 0.1336, 0.72, 0.0029]], "relaxed_in": "r²SCAN", "starting_structure": "a calculated one from the Open Quantum Materials Database"}, "ground_state": {"method": "r²SCAN", "program": "our DFT code", "energy_above_hull_meV_per_atom": 6, "magnetic_order": "none"}, "notes_on_the_results": {"notes": ["The limits are from vacancies of Sn, W and O; interstitial Sn, W and O; the antisites Sn on W, Sn on O, W on Sn, W on O, O on Sn and O on W. Of the sites of O, only three were calculated. Net charges are in brackets, with any spin. The elements' usual charges are no guide here, so each is taken with its electrons paired at growing charges of both signs, up to one that is too great for it, and beyond 4 only as far as its ions' full charges lead. Unpaired electrons are tried where one of those states has a level for them. A listed state needn't be the defect's stable one anywhere in the gap, and at a high charge may include carriers that the host traps beside it. A defect that rebuilds its bonds in a way that wasn't calculated may cost less, which would make a limit too hopeful. The supercell has 210 atoms, and its images lie 13.4 Å apart. There, at one mean-value k-point, away from Γ, VASP relaxed 291 defect structures with PBEsol, and then, with r²SCAN, each defect's best at each charge that it held. A relaxation stops, often at its first step in the second functional, once it is predicted to gain under 4 meV more in the first or 8 meV in the second, and that gain is counted. One that runs out of steps may have up to 50 meV left. The size correction (after Kumagai and Oba) uses a static permittivity of 16 to 25 by axis.", "Aligned by the mean electrostatic potential, HSE06's valence-band top lies 0.32 eV below r²SCAN's, and its conduction-band bottom 0.38 eV above r²SCAN's, whose gap is 1.66 eV with the supercell's settings. These values leave out spin–orbit coupling, which narrows the ground state's gap by 0.07 eV. The chemical potentials are bounded by the crystal's competing phases, calculated in our DFT code with r²SCAN at 0 K, and by O₂ at 1000 K and 1 bar, with free energies from CODATA and the NIST-JANAF tables. Any lower form of its own formula is ignored. These energies put the crystal 6 meV per atom above its competing phases of other formulas, which is within the functional's error, so it is taken as level with them, which narrows the chemical potentials' range or fixes them.", "p-type limit: 0.62 eV, counted from the valence-band top into the gap. With the Fermi level there, the O vacancy (2+) costs nothing. This is with chemical potentials, counted from the elements at 0 K, of 0.00 eV for Sn, −0.59 eV for W and −2.93 eV for O, in equilibrium with elemental Sn, solid W₁₇O₄₇ from the Materials Project and solid W₁₈O₄₉ from the Materials Project.", "In that growth, with the Fermi level at the valence-band top, the formation energies, in the order in which the donors would pin it, are −1.25 eV for the O vacancy (2+), −2.15 eV for Sn on O (4+), −1.44 eV for interstitial Sn (3+, spin 1/2), −1.92 eV for interstitial Sn (4+), −1.20 eV for Sn on O (3+, spin 1/2), −0.74 eV for interstitial Sn (2+), −1.21 eV for interstitial W (4+), −1.04 eV for interstitial W (5+, spin 1/2), −0.21 eV for the O vacancy (+, spin 1/2), −1.12 eV for interstitial W (6+), −0.27 eV for interstitial W (3+, spin 1/2), 0.01 eV for Sn on O (2+), 0.16 eV for O on W (5+, spin 1/2), 0.31 eV for W on O (7+, spin 1/2), 0.43 eV for W on O (8+), 0.43 eV for W on O (5+, spin 1/2), 0.38 eV for W on Sn (3+, spin 1/2), 0.55 eV for O on W (4+), 1.13 eV for W on O (6+), 0.78 eV for W on Sn (4+), 1.47 eV for Sn on W (5+, spin 1/2), 1.38 eV for Sn on W (4+), 1.49 eV for W on O (4+), 0.82 eV for W on Sn (2+), 1.29 eV for W on O (3+, spin 1/2), 2.35 eV for the W vacancy (5+, spin 1/2), 1.25 eV for interstitial W (2+, spin 1), 1.39 eV for interstitial O (2+), 2.11 eV for Sn on W (3+, spin 1/2), 2.24 eV for O on W (3+, spin 1/2), 3.03 eV for the W vacancy (4+), 2.28 eV for W on O (2+), 3.51 eV for the W vacancy (3+, spin 1/2), 2.37 eV for Sn on W (2+), 2.96 eV for O on W (2+), 1.68 eV for interstitial O (+, spin 1/2), 1.80 eV for W on Sn (+, spin 1/2), 3.65 eV for the W vacancy (2+), 2.04 eV for Sn on O (+, spin 1/2), 3.18 eV for Sn on W (+, spin 1/2), 9.55 eV for O on Sn (3+, spin 1/2), 3.23 eV for interstitial W (+, spin 1/2), 3.74 eV for W on O (+, spin 1/2), 4.12 eV for O on W (+, spin 1/2), 4.55 eV for the W vacancy (+, spin 1/2), 9.69 eV for O on Sn (2+) and 8.88 eV for O on Sn (+, spin 1/2). Where a defect costs more at a greater charge, by these energies it never takes that charge with the Fermi level in the gap. Around the O vacancy (2+), its 3 nearest Sn (at first 2.11 Å away) move about 0.45 Å outwards.", "n-type limit: 0.19 eV, counted from the conduction-band bottom into the gap. With the Fermi level there, the Sn vacancy (2−) costs nothing. By HSE06's edges that is too near the edge to tell whether n-type doping is hindered. This is in the same growth.", "In that growth, with the Fermi level at the conduction-band bottom, the formation energies, in the order in which the acceptors would pin it, are −0.38 eV for the Sn vacancy (2−), 0.12 eV for Sn on W (2−), 1.55 eV for Sn on W (4−), 2.85 eV for the W vacancy (6−), 2.00 eV for the W vacancy (4−), 2.54 eV for O on W (4−), 1.27 eV for the O vacancy (2−), 2.43 eV for the W vacancy (3−, spin 1/2), 1.64 eV for interstitial O (2−), 4.44 eV for the W vacancy (5−, spin 1/2), 2.68 eV for O on W (3−, spin 1/2), 6.64 eV for O on W (6−), 1.15 eV for the O vacancy (−, spin 1/2), 4.95 eV for W on O (4−), 2.93 eV for O on W (2−), 7.59 eV for O on W (5−, spin 1/2), 3.06 eV for the W vacancy (2−), 4.97 eV for W on O (3−, spin 1/2), 3.59 eV for Sn on O (2−), 3.73 eV for W on Sn (2−), 2.28 eV for interstitial O (−, spin 1/2), 4.64 eV for W on O (2−), 2.36 eV for Sn on W (−, spin 1/2), 5.33 eV for O on Sn (2−), 3.52 eV for Sn on O (−, spin 1/2), 3.91 eV for W on Sn (−, spin 1/2), 4.01 eV for the W vacancy (−, spin 1/2), 4.62 eV for O on W (−, spin 1/2), 4.85 eV for W on O (−, spin 1/2) and 6.38 eV for O on Sn (−, spin 1/2). Where a defect costs more at a greater charge, by these energies it never takes that charge with the Fermi level in the gap. Around the Sn vacancy (2−), its 3 nearest O (at first 2.16 Å away) move about 0.1 Å outwards.", "The Sn vacancy (2+), the Sn vacancy (+), the O vacancy (4+), the O vacancy (3+), interstitial O (4+), interstitial O (3+), Sn on O (6+), Sn on O (5+) and O on Sn (4+) are left out, since each doesn't hold that charge here, and takes electrons from the valence band or from distant atoms. The Sn vacancy (4−), the Sn vacancy (3−), the O vacancy (4−), the O vacancy (3−), interstitial Sn (2−), interstitial Sn (−), interstitial W (2−), interstitial W (−), interstitial O (4−), interstitial O (3−), Sn on W (3−), Sn on O (4−), Sn on O (3−), W on Sn (4−), W on Sn (3−), O on Sn (4−), O on Sn (3−), O on W (8−) and O on W (7−) are left out, since each doesn't hold that charge here, and gives electrons to the conduction band or to distant atoms. Whether a defect holds a charge was tested only in PBEsol or r²SCAN, so a state that is left out might be held with the Fermi level between r²SCAN's band edge and HSE06's. The n-type limit lies beyond r²SCAN's own band edge, so such a state could pin the Fermi level sooner. One of the runs for O on Sn (4−) gave no usable energy, so a cheaper form may have been missed. A hole or an electron in a wide orbital that is made of a band's own states is taken to move with that band's edge from r²SCAN to HSE06. The formation energies above include that change, which is 0.38 eV for interstitial W (+, spin 1/2), 0.38 eV for Sn on O (+, spin 1/2), 1.27 eV for O on Sn (2+), 0.64 eV for O on Sn (+, spin 1/2), 1.27 eV for O on Sn (3+, spin 1/2), 0.38 eV for O on W (3+, spin 1/2), 0.32 eV for the W vacancy (5−, spin 1/2), 0.76 eV for the O vacancy (2−), 0.38 eV for the O vacancy (−, spin 1/2), 0.32 eV for Sn on W (−, spin 1/2), 0.76 eV for Sn on O (2−), 0.38 eV for Sn on O (−, spin 1/2), 0.76 eV for W on Sn (2−) and 0.76 eV for W on Sn (−, spin 1/2).", "A self-trapped electron in the perfect crystal, which isn't counted here, costs nothing with the Fermi level perhaps 0.20 eV below the conduction-band bottom, so by this method it pins the Fermi level there first."]}, "run_times": {"this_property": ["Our DFT code, HSE06 single point with band energies (70 atoms, 9 k-points, bands at 1 k-point): 3.8 min on 32 vCPUs (AMD EPYC).", "Our DFT code, r²SCAN single point with band energies (70 atoms, 32 k-points, bands at 4 k-points): 19 s on 16 vCPUs (AMD EPYC).", "Our DFT code, r²SCAN DFPT Γ-point phonons, permittivity and Born charges with their ground state (70 atoms, 32 k-points, further k-points of its own for the field's response): 17 min on 16 vCPUs (AMD EPYC).", "pydefect, finite-size charge corrections, 372 runs: 2 to 5 s each on 4 vCPUs, summing to 19 min.", "Its runs, timed or not, include those on the perfect crystal, and any on an element, but not those behind its hull of competing phases."]}}